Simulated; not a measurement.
{"formula": "BaMo3As3", "space_group": "P6_3/m", "property": "optical response and colour of a metal", "method": {"name": "r²SCAN", "program": "dft", "known_error": "In our tests on 21 metals, its reflectance near 633 nm missed the measured one by 4 percentage points in the median, but by 19 to 28 in copper, TiN and AuAl₂, and in an earlier test by 38 in VN."}, "notes": ["The spectrum is that of independent particles, without local fields or spin–orbit coupling. The free electrons' damping isn't calculated, but taken as 0.1 eV. The transitions between bands are smeared by 0.1 eV, and their lifetimes, which would smooth peaks and dips, are left out.", "A reflectance is a flat surface's at normal incidence, and the colour is that of its mirror reflection in daylight. They and ε are means over polarisations. The film is free-standing and has that mean ε, and the sunlight is AM1.5G. The sphere is far smaller than the wavelength, and a value for a range is a mean over photon energy.", "The lowest plasmon is taken as the first energy at which ε₁ rises through zero with an ε₂ under 2, or under 5 if that zero is sharp. The strongest peak of energy loss can lie far higher. Over 8 eV ε₁ often grazes zero, so the plasmon can be many eV wide, and another zero could have counted. Its energy hasn't been tested against measurement."], "structure": {"cell": {"a": 9.146, "c": 4.445}, "sites": [["Ba", "2c", "1/3", "2/3", 0.25], ["Mo", "6h", 0.0409, 0.1908, 0.25], ["As", "6h", 0.3639, 0.2877, 0.25]], "relaxed_in": "r²SCAN", "starting_structure": "a guess, made by putting other elements into another crystal's structure, and relaxing or resizing it with learned potentials"}, "values": {"unscreened_plasma_energy_of_free_electrons_eV": 1.76, "least_unscreened_plasma_energy_over_polarisations_eV": 1.26, "polarisation_of_plasmon_and_onset": "along c", "lowest_plasmon_eV": 15.18, "interband_onset_eV": null, "reflectance_percent": {"450 nm": 48, "550 nm": 47, "633 nm": 43, "650 nm": 41}, "permittivity_at_633_nm": {"ε1": 18, "ε2": 12}, "interband_ε2": {"0.5 eV": 26, "0.75 eV": 10, "1 eV": 8.3, "1.25 eV": 7.3, "1.5 eV": 9.2, "2 eV": 13, "3 eV": 12, "5 eV": 13}, "colour_CIELAB": {"L*": 73, "a*": -2, "b*": -2, "C*": 3}, "sunlight_absorbed_by_an_opaque_piece_percent": 58, "daylight_through_a_10_nm_film_percent": 22, "width_of_hyperbolic_range_eV": 0.0, "absorption_of_a_small_sphere_in_water_um2_per_um3": {"400 to 700 nm": 8.5, "700 to 1350 nm": 3.7}, "mean_interband_ε2_from_800_to_2500_nm": 11}, "ground_state": {"method": "r²SCAN", "program": "dft", "energy_above_hull_meV_per_atom": 31, "magnetic_order": "none"}, "notes_on_the_results": {"notes": ["The free electrons' plasma energy is 1.76 eV (1.3 across c and 2.5 along c). The plasmon is given for light polarised along c, where the crystal conducts best. That polarisation's ε₁ first rises through zero at 0.85 eV, but with an ε₂ of 13 that is too damped to count as a plasmon. The lowest zero that is sharp, or has little loss, is the plasmon at 15.18 eV.", "Up to 8 eV, the mean ε₂ of the transitions between bands has local peaks of 23 at 2.4 eV, 16 at 4.3 eV and 14 at 5.1 eV. For light polarised along c, the ε₂ of the transitions between bands is already over 1 at 0.3 eV, the lowest energy that is looked at, so no onset is given. A clear window, in which it stays under 1 just above the plasmon, is looked for only where the plasmon lies under 5 eV.", "At 633 nm, by axis, ε is 14 + 8.7i across c and 26 + 19i along c. Depending on the polarisation, it reflects 38% across c and 51% along c, a contrast of 12 points by the unrounded values.", "Between 0.5 and 5 eV, a small sphere of it in water absorbs with its most prominent peak at 0.72 eV, where its cross-section for each volume is 5.8 μm² per μm³ and ε is 1.4 + 8.2i for the polarisation that absorbs most. By 5 eV that cross-section has risen further, to 38. The sphere's plasmon needs ε₁ near −3.5 and a small ε₂.", "From 2.45 eV to 3.88 eV, ε₁ is negative for one polarisation and positive for another, and that is the widest of several such stretches. But to count as hyperbolic it has to be larger in size than ε₂ in both, and no such range is 0.05 eV wide. Within that stretch it comes nearest at 2.80 eV, where ε is 11 + 11i across c and −11 + 18i along c."]}, "run_times": {"this_property": ["r²SCAN single point with independent-particle optics (14 atoms, 250 k-points, 229 bands, k·p interpolation between the k-points): 3.6 min on 4 vCPUs (Intel Xeon)."]}}